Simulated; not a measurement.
{"formula": "Ca2SnGe", "space_group": "P2_1/m", "property": "orbital make-up of the electronic states", "method": {"name": "r²SCAN, with Löwdin's projections of the states", "program": "our DFT code", "known_error": "In our tests on 61 crystals, our DFT code and VASP agreed within 0.05 eV on a centre and 1 point on a share nine times in ten, but another choice of orbitals often changes a share by 10 to 60% of itself, and typically moves a centre by 0.1 eV, or by 0.3 for an early metal's d and 0.7 for a metal's p."}, "notes": ["Our DFT code projects the states on free atoms' orbitals, made orthogonal by Löwdin's method, and our own script averages over energy, so counts and shares are approximate.", "A shell's centre is the mean energy of the middle 80% of its filled states, over all its element's atoms, and its marks are the means around their 10% and 90% points. Its count includes its share of the bonds, so a formally empty shell has one too.", "Energies are from the Fermi level, and states are counted down to −17 eV. A shell may have gaps between its marks, so its centre is a mean and needn't be a level. Weight in a distant band can pull a mark far out, and the centre too.", "Densities of states are of both spins, and are converged to about 5%, except beside narrow peaks and in dips. Those at the Fermi level are averaged over about 0.1 eV, so beside a steep edge they take in its tail.", "The rest of the states lies in shells that aren't named, such as most elements' outer s, or in no orbital, as between the atoms. Most metals' empty p shells aren't projected on, so their neighbours' counts and shares take in part of that weight.", "The empty d shell of Ca is projected on for the shares, and not for the counts.", "The d shell of Ca is wide enough to take in part of the neighbours' states, so its weight at the Fermi level can be too high.", "These states are calculated without spin–orbit coupling, which would split Sn 5p."], "structure": {"cell": {"a": 6.09, "b": 4.169, "c": 8.99, "beta": 105.56}, "sites": [["Ca", "2e", 0.1911, 0.25, 0.4238], ["Ca", "2e", 0.7157, 0.25, 0.939], ["Sn", "2e", 0.6303, 0.25, 0.2899], ["Ge", "2e", 0.1293, 0.25, 0.7927]], "relaxed_in": "r²SCAN", "starting_structure": "a calculated one from the Alexandria database"}, "values": {"filled_shells": {"Sn 5s": {"electrons_per_atom": 1.6, "centre_eV": -7.66, "lower_mark_eV": -10.2, "upper_mark_eV": -4.5}, "Sn 5p": {"electrons_per_atom": 3.5, "centre_eV": -2.47, "lower_mark_eV": -5.8, "upper_mark_eV": -1.0}, "Ge 4s": {"electrons_per_atom": 1.6, "centre_eV": -8.6, "lower_mark_eV": -10.3, "upper_mark_eV": -5.1}, "Ge 4p": {"electrons_per_atom": 3.6, "centre_eV": -2.47, "lower_mark_eV": -5.4, "upper_mark_eV": -1.0}}, "states_at_the_fermi_level_per_eV_per_atom": 0.38, "mean_states_per_eV_per_atom_in_ranges_from_the_fermi_level": {"−1.5 to 0 eV": 0.3, "−0.3 to 0 eV": 0.26, "0 to 0.3 eV": 0.58, "0 to 1.5 eV": 0.55}, "shares_at_the_fermi_level_percent": {"Ca 3d": 50, "Sn 5p": 18, "Ge 4p": 18, "Ge 4s": 2, "Sn 5s": 2, "the rest": 10}, "states_at_the_fermi_level_per_eV_per_atom_of_its_element": {"Ca 3d": 0.38, "Sn 5s": 0.028, "Sn 5p": 0.28, "Ge 4s": 0.03, "Ge 4p": 0.27}}, "ground_state": {"method": "r²SCAN", "program": "our DFT code", "energy_above_hull_meV_per_atom": 17, "magnetic_order": "none"}, "notes_on_the_results": {"notes": ["Within 1.5 eV of the Fermi level the density of states, per eV and atom and averaged over about 0.1 eV, is highest (0.68) at the lower end of that range. Within 1.5 eV of the Fermi level it is lowest (0.17) at −0.55 eV."]}, "run_times": {"this_property": ["Our DFT code, r²SCAN single point with density of states, 2 runs (8 atoms, 216 k-points, 1,408-point k-mesh for the density of states): 29 to 31 s each on 16 vCPUs (AMD EPYC).", "Of these, the runs added for the analysis of the shells (methods run: r²SCAN) used 7.7 vCPU-minutes.", "Of these, the runs added for the analysis of the Fermi level (methods run: r²SCAN) used 8.3 vCPU-minutes.", "A calculation may also rest on runs that weren't added for it."]}}